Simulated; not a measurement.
{"formula": "C12H12N2O16Yb2", "space_group": "P-1", "property": "electric field gradients and quadrupole couplings", "method": {"name": "r²SCAN+rVV10", "program": "dft", "known_error": "In our tests on 74 crystals, none a known magnet or with a U, 83 quadrupole couplings lay typically 10% from the measured ones, but small ones can be far off, and in four salts with nearly degenerate d orbitals Fe's Mössbauer splittings were mostly 1.6 to 3 times too large."}, "notes": ["The gradients are for atoms at rest. Vzz is the tensor's principal value of largest size. A coupling is the size of eQVzz/h, for the isotope's tabulated quadrupole moment Q (Stone, IAEA, INDC(NDS)-0833, 2021). A site's number counts its element's sites in the structure's order.", "Spin–orbit coupling is left out, which can move the gradients at and beside Yb. In our tests it moved some heavy elements' by next to nothing, and Bi's in Bi₂Se₃ by over half.", "The gradients are those of the magnetic state, whose order, uneven filling of the orbitals or slight distortion can give a site a gradient or an asymmetry that the structure's symmetry forbids. Where it makes a site's atoms differ, the largest is given. An NQR line leaves out the hyperfine field of that order, which would split it.", "Our tests had no ²H, and no ¹⁴N in a molecule. Where water or a CH₃, NH₃ or NH₄ group turns, a measured coupling is an average, and can be far smaller.", "The remaining notes are on the crystal's structure and ground state.", "r²SCAN binds trivalent Yb too weakly, by about 0.6 eV for each Yb atom beyond its usual error, and divalent YbCl₂ by 0.4, in our tests against measurement. It also puts Yb's filled 4f levels too high, which narrows the gap of a compound of divalent Yb or closes it.", "Beside the open 4f shell of trivalent Ce, Eu or Yb, the gap in r²SCAN+rVV10 usually opens at the 4f levels, and was 4 to 8 times too narrow in our tests on five oxides.", "r²SCAN+rVV10 can choose the wrong magnetic order, or give one to a crystal that really has none."], "caution": "The crystal's structure or ground state is in some doubt; see the notes after the results.", "values": {"sites": {"N": {"Vzz_1e21_V_per_m2": -7.91, "asymmetry": 0.08, "Vzz_axis": "at 90° to its shortest bond (to C)", "isotope": "14N", "quadrupole_coupling_size_MHz": 3.91, "highest_NQR_line_MHz": 3.01}, "H1": {"Vzz_1e21_V_per_m2": 2.7, "asymmetry": 0.07, "isotope": "2H", "quadrupole_coupling_size_MHz": 0.187, "highest_NQR_line_MHz": 0.144}, "H2": {"Vzz_1e21_V_per_m2": 2.61, "asymmetry": 0.07, "isotope": "2H", "quadrupole_coupling_size_MHz": 0.18, "highest_NQR_line_MHz": 0.139}, "H3": {"Vzz_1e21_V_per_m2": 3.81, "asymmetry": 0.13, "isotope": "2H", "quadrupole_coupling_size_MHz": 0.263, "highest_NQR_line_MHz": 0.206}, "H4": {"Vzz_1e21_V_per_m2": 3.2, "asymmetry": 0.15, "isotope": "2H", "quadrupole_coupling_size_MHz": 0.221, "highest_NQR_line_MHz": 0.174}, "H5": {"Vzz_1e21_V_per_m2": 2.69, "asymmetry": 0.07, "isotope": "2H", "quadrupole_coupling_size_MHz": 0.186, "highest_NQR_line_MHz": 0.142}, "H6": {"Vzz_1e21_V_per_m2": 2.66, "asymmetry": 0.1, "isotope": "2H", "quadrupole_coupling_size_MHz": 0.184, "highest_NQR_line_MHz": 0.142}, "Yb": {"Vzz_1e21_V_per_m2": null}, "C1": {"Vzz_1e21_V_per_m2": 3.14, "asymmetry": 0.4}, "C2": {"Vzz_1e21_V_per_m2": 3.36, "asymmetry": 0.34}, "C3": {"Vzz_1e21_V_per_m2": 3.33, "asymmetry": 0.44}, "C4": {"Vzz_1e21_V_per_m2": 3.99, "asymmetry": 0.35}, "C5": {"Vzz_1e21_V_per_m2": 3.74, "asymmetry": 0.27}, "C6": {"Vzz_1e21_V_per_m2": 3.85, "asymmetry": 0.26}, "O1": {"Vzz_1e21_V_per_m2": -14.1, "asymmetry": 0.77, "isotope": "17O", "quadrupole_coupling_size_MHz": 8.73, "highest_NQR_line_MHz": 2.4}, "O2": {"Vzz_1e21_V_per_m2": -13.4, "asymmetry": 0.59, "isotope": "17O", "quadrupole_coupling_size_MHz": 8.27, "highest_NQR_line_MHz": 2.34}, "O3": {"Vzz_1e21_V_per_m2": -12.3, "asymmetry": 0.42, "isotope": "17O", "quadrupole_coupling_size_MHz": 7.61, "highest_NQR_line_MHz": 2.21}, "O4": {"Vzz_1e21_V_per_m2": -13.2, "asymmetry": 0.8, "isotope": "17O", "quadrupole_coupling_size_MHz": 8.19, "highest_NQR_line_MHz": 2.24}, "O5": {"Vzz_1e21_V_per_m2": -12.0, "asymmetry": 0.53, "isotope": "17O", "quadrupole_coupling_size_MHz": 7.43, "highest_NQR_line_MHz": 2.13}, "O6": {"Vzz_1e21_V_per_m2": -13.4, "asymmetry": 0.56, "isotope": "17O", "quadrupole_coupling_size_MHz": 8.29, "highest_NQR_line_MHz": 2.36}, "O7": {"Vzz_1e21_V_per_m2": -10.8, "asymmetry": 0.68, "isotope": "17O", "quadrupole_coupling_size_MHz": 6.67, "highest_NQR_line_MHz": 1.86}, "O8": {"Vzz_1e21_V_per_m2": -12.3, "asymmetry": 0.39, "isotope": "17O", "quadrupole_coupling_size_MHz": 7.6, "highest_NQR_line_MHz": 2.22}}}, "structure": {"cell": {"a": 6.568, "b": 7.71, "c": 9.059, "alpha": 95.75, "beta": 111.7, "gamma": 94.32}, "sites": [["N", "2i", 0.0673, 0.375, 0.4091], ["H", "2i", 0.0178, 0.8289, 0.7823], ["H", "2i", 0.0392, 0.7783, 0.4504], ["H", "2i", 0.063, 0.4357, 0.9044], ["H", "2i", 0.1047, 0.2387, 0.8846], ["H", "2i", 0.2423, 0.2923, 0.2705], ["H", "2i", 0.2491, 0.7394, 0.6285], ["Yb", "2i", 0.3794, 0.7653, 0.2155], ["C", "2i", 0.0983, 0.6787, 0.5287], ["C", "2i", 0.1277, 0.2351, 0.3193], ["C", "2i", 0.1638, 0.5387, 0.4341], ["C", "2i", 0.2401, 0.0994, 0.4229], ["C", "2i", 0.3888, 0.0364, 0.9839], ["C", "2i", 0.4167, 0.5298, 0.9245], ["O", "2i", -0.0003, 0.6835, 0.0988], ["O", "2i", 0.2498, 0.9546, 0.3517], ["O", "2i", 0.28, 0.9892, 0.0633], ["O", "2i", 0.3061, 0.5812, 0.3792], ["O", "2i", 0.2829, 0.6279, 0.9469], ["O", "2i", 0.3136, 0.1381, 0.5725], ["O", "2i", 0.3353, 0.1384, 0.8793], ["O", "2i", 0.4238, 0.4735, 0.7927]], "relaxed_in": "r²SCAN+rVV10", "starting_structure": "a measured one from the Crystallography Open Database"}, "ground_state": {"method": "r²SCAN+rVV10", "program": "dft", "energy_above_hull_meV_per_atom": 118, "magnetic_order": "antiferromagnetic", "kind_of_order_is_decided_in_this_method": false}, "notes_on_the_results": {"notes": ["In 10²¹ V/m², Vzz comes out as +6.55 (asymmetry 0.70) at Yb. That isn't given as a value, since the f shell may be partly filled, and this calculation can't be relied on for which of its orbitals are filled.", "By Löwdin's projections, N's p orbital along the axis of Vzz holds 1.54 electrons, and the two across it 1.18 each on average. These counts move charge from anions to cations, so they compare only between sites with like neighbours, and to about 0.03 electron. In our tests such counts followed large changes of a gradient, but not always those of about 10%.", "The remaining notes are on the crystal's structure and ground state.", "The magnetic order is undecided, since the lowest states are too close to rank with confidence."]}, "run_times": {"this_property": ["r²SCAN+rVV10 single point with electric field gradients (44 atoms, 96 k-points, spin-polarised): 6.8 min on 16 vCPUs (AMD EPYC).", "r²SCAN+rVV10 single point (44 atoms, 96 k-points, spin-polarised): 8.2 min on 16 vCPUs (AMD EPYC).", "Together these used 4.0 vCPU-hours."]}}